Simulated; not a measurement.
{"formula": "Ni4IrPt3", "space_group": "C2/m", "property": "Bader charges", "method": {"name": "r²SCAN, with Bader's analysis of the density", "program": "our DFT code", "known_error": "In our tests on over 100 crystals, our DFT code's and VASP's mean charges of an element differed by 0.01 e in the median, and by about 0.3 e at most, in perchlorates, where our DFT code's match a calculation with all the electrons."}, "notes": ["A Bader charge is not an oxidation state: in a salt it's usually smaller, and in an alloy it also counts how the atoms share the space.", "Our own script averages the atoms' charges, and gives any maximum of the density on a bond between two like atoms of a non-metal or metalloid to those atoms.", "Electrons between the atoms, as in an electride, count as an atom's unless the density has a maximum there.", "The values leave out spin–orbit coupling.", "The remaining notes are on the crystal's structure and ground state.", "The magnetic orders were compared without spin–orbit coupling, which is strong on Ir, and can change which is lowest.", "r²SCAN can give a metal moments that are too large, or that the real one lacks, and can choose the wrong order."], "values": {"mean_charges_e": {"Ni": 0.41, "Ir": -0.26, "Pt": -0.45}, "mean_basin_volumes_Å3": {"Ni": 9.8, "Ir": 15.9, "Pt": 16.3}}, "structure": {"cell": {"a": 8.112, "b": 3.809, "c": 7.627, "beta": 118.05}, "sites": [["Ni", "4i", 0.2506, 0, 0.8779], ["Ni", "4i", 0.25, 0, 0.3723], ["Ir", "2a", 0, 0, 0], ["Pt", "2c", 0, 0, 0.5], ["Pt", "4i", 0.4984, 0, 0.7523]], "relaxed_in": "r²SCAN", "starting_structure": "a calculated one from the Alexandria database"}, "ground_state": {"method": "r²SCAN", "program": "our DFT code", "energy_above_hull_meV_per_atom": 33, "magnetic_order": "ferromagnetic"}, "run_times": {"this_property": ["Our DFT code, r²SCAN single point with Bader charges (8 atoms, 882 k-points, spin-polarised): 72 s on 16 vCPUs (AMD EPYC)."]}}